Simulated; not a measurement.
{"material": "amorphous SiO₂/largely crystalline HfO₂ with an oxide layer of 75% P and 25% Ta", "family": "dipole layers between amorphous silica and largely crystalline hafnia", "design": {"dopant": "Ta", "codopant": "P", "share": 75}, "added_cations_1e14_per_cm2": {"P": 5.44, "Ta": 1.81}, "method": "Learned potentials made this structure. NEP89 quenched the two films, and PET-MAD relaxed them, and then, with every mass set to 25 u, melted the middle of the stack at 5000 K, held it at 3200 K for 4.5 ps, cooled it to 1400 K in 9 ps and then to 100 K, and relaxed it. r²SCAN at 500 eV (PAW, Γ point, dipole correction) then relaxed it for up to 12 steps, towards 0.12 eV/Å. Atoms tagged 0 stayed where the potentials put them, and those tagged 2 moved as one body. The undoped stacks' and crystalline oxides' values were calculated beforehand in the DFT code, with the same PAW files. A threshold shift is the vacuum step of a blank, which is the same stack with a layer of HfO₂, less this stack's. In trials with P alone, no chain of bonds joined the silica to the hafnia in 3 of 16 cells. The shift of such a cell is that of two separate faces with the oxide between them, and not of a bonded gate stack.", "check_against_measurements": "This method missed its check: for six elements, differences between mean shifts were 0.32 V off, where 0.25 was allowed and predicting no change gives 0.44. That supports a large change's direction, and not its size. The other quantities are unchecked.", "limits": "There is no silicon channel, gate metal or fixed charge, and the layer was put at the interface by hand. The potentials have no explicit long-range electrostatics. PET-MAD's energies favour large dipoles more than r²SCAN's do, so it probably exaggerates differences between layers. The slab's free faces can set its gap. The melt's height is fixed by an assumed volume for each oxide, which the added thickness mostly repeats.", "note": "This is one small glass. Its step scatters from glass to glass by 0.6 to 1.2 V, depending on the layer, so only the mean of many is a prediction. A state's shares are as the DFT code divides it among the atoms, and another division would give other shares.", "zero_of_the_shifts": "The blank only adds HfO₂ to HfO₂, which should shift nothing, yet its vacuum step lies 0.26 ± 0.05 V from that of the stack with no layer, for an unknown cause. So the zero of these shifts is unsure by about that much, and those from the blank were mostly more negative than the measured ones.", "r2SCAN": {"vacuum_step_hafnia_less_silica_eV": -1.776, "slab_gap_eV": 4.201, "highest_filled_state_shares": {"Si": 0.0, "O": 0.96, "Hf": 0.04, "P": 0.0, "Ta": 0.0}, "lowest_empty_state_shares": {"Si": 0.01, "O": 0.35, "Hf": 0.1, "P": 0.01, "Ta": 0.53}, "threshold_shift_V": 0.384, "largest_force_left_eV_per_angstrom": 0.079, "dopants": {"P": {"effective_coordination_number": 3.94, "oxygen_bond_angstrom": 1.536, "share_of_its_oxygens_on_Si": 0.0, "share_of_its_oxygens_on_Hf": 0.78}, "Ta": {"effective_coordination_number": 5.22, "oxygen_bond_angstrom": 1.956, "share_of_its_oxygens_on_Si": 0.27, "share_of_its_oxygens_on_Hf": 0.36}}, "Si_O_Si_bridges": 45, "oxygens_on_one_Si": 6, "O_O_bonds": 0}, "structure_from_the_learned_potentials": {"cell_angstrom": [10.5, 10.5, 30.0], "elements": "Si O O O O O O O O O Si Si O Si O O O O O Si O O Si Si Si O O Si O O O O O Si Si Si Si O O O Si O Si O O Si O Si O O O O O O O Si Si O O Si O Si Si O O Si O O O O O Si Hf Hf O Hf Hf O O O Hf O Hf O O O O O O O O O O O Hf Hf O O O O O O O O O O O Hf O O O Hf O Hf Hf O Hf O O Hf O Hf Hf O O Hf O O Hf O O Hf Hf O Hf O O O Hf O Hf O O Hf O O O O O P O O Ta O O O O O Ta O P O O O P P P P O O O O", "tags": "0100100000001111101000011001101000111101010101101010101100100110000111101112121222122222222111221122211212211212121112121222111221112121111212211111111111111111111111111111", "positions_angstrom": [[1.001, 0.464, 6.131], [0.816, 9.139, 9.878], [0.733, 9.462, 5.505], [10.414, 1.648, 5.79], [1.144, 9.999, 12.512], [9.079, 9.995, 8.469], [3.467, 5.588, 7.344], [7.79, 6.24, 5.143], [2.524, 7.428, 5.518], [0.857, 7.606, 7.456], [3.625, 1.691, 6.595], [9.263, 5.832, 5.726], [9.515, 2.338, 12.291], [4.15, 9.33, 11.349], [4.989, 2.676, 12.425], [7.175, 4.187, 12.279], [7.317, 6.672, 11.541], [1.061, 4.887, 7.693], [5.836, 9.701, 15.388], [0.24, 6.236, 8.086], [2.949, 3.075, 7.082], [9.174, 3.035, 7.823], [0.988, 7.881, 5.854], [7.901, 5.186, 11.276], [1.836, 3.739, 10.762], [4.939, 6.402, 5.195], [7.831, 2.153, 5.765], [9.735, 2.231, 10.703], [0.156, 6.335, 9.667], [4.55, 7.909, 7.275], [4.733, 1.735, 10.051], [6.599, 3.22, 7.823], [0.977, 0.293, 7.737], [2.572, 4.368, 7.956], [9.796, 2.583, 13.865], [0.083, 10.308, 9.022], [0.288, 6.046, 11.256], [7.444, 9.019, 10.319], [10.41, 6.859, 5.134], [5.404, 8.466, 11.914], [3.802, 6.824, 6.31], [8.259, 2.345, 10.023], [9.294, 2.764, 6.199], [7.798, 4.773, 9.675], [5.089, 1.95, 5.927], [6.464, 7.827, 10.858], [2.804, 4.108, 9.513], [7.906, 3.385, 8.8], [0.35, 3.327, 10.248], [3.947, 0.714, 7.828], [3.915, 0.265, 12.076], [9.305, 6.053, 7.35], [10.405, 0.871, 10.211], [6.349, 5.993, 7.305], [1.58, 5.11, 11.598], [4.04, 1.806, 11.524], [7.565, 9.588, 8.799], [6.233, 4.165, 5.368], [0.451, 7.504, 11.926], [6.339, 5.727, 5.698], [6.504, 0.295, 8.573], [4.956, 0.495, 9.041], [1.268, 8.8, 11.403], [2.498, 0.951, 5.683], [7.126, 8.416, 7.78], [6.422, 2.822, 6.236], [9.533, 4.225, 5.474], [9.457, 5.292, 11.734], [5.686, 7.159, 9.593], [2.558, 2.507, 11.522], [4.492, 9.646, 9.793], [5.906, 7.376, 8.01], [2.027, 1.21, 21.085], [9.151, 0.798, 20.777], [3.81, 1.847, 20.902], [8.788, 6.978, 24.438], [7.328, 4.613, 19.357], [1.784, 8.232, 22.853], [7.195, 6.796, 16.705], [1.787, 0.257, 23.048], [3.536, 9.644, 23.337], [5.286, 8.232, 22.855], [7.934, 5.176, 15.668], [0.04, 5.828, 24.861], [3.536, 3.021, 24.808], [8.787, 5.505, 23.052], [0.037, 8.268, 24.81], [5.285, 2.981, 22.852], [7.032, 3.02, 24.808], [7.036, 8.27, 24.813], [3.538, 0.581, 24.862], [10.434, 8.671, 14.364], [3.556, 5.604, 18.884], [6.797, 6.523, 19.146], [3.537, 4.393, 23.337], [0.037, 9.643, 23.34], [0.106, 9.945, 21.263], [0.832, 6.387, 14.943], [0.037, 3.02, 24.806], [7.036, 0.581, 24.866], [1.787, 2.983, 22.852], [5.564, 8.316, 17.85], [0.057, 2.174, 20.936], [3.537, 5.83, 24.864], [7.34, 4.167, 17.374], [8.786, 8.232, 22.855], [5.288, 0.256, 23.048], [2.123, 1.039, 17.259], [1.827, 6.396, 20.534], [5.286, 5.507, 23.049], [3.759, 6.865, 16.59], [7.036, 9.643, 23.342], [1.691, 5.703, 17.339], [1.788, 6.977, 24.435], [5.717, 2.308, 20.906], [9.734, 4.809, 16.447], [5.791, 2.956, 16.918], [8.786, 0.256, 23.053], [9.216, 4.179, 19.398], [5.287, 1.728, 24.435], [6.849, 4.03, 21.195], [8.786, 1.728, 24.437], [5.286, 6.978, 24.438], [7.035, 5.831, 24.862], [2.848, 9.813, 20.961], [4.245, 8.92, 16.325], [8.891, 6.662, 14.564], [0.037, 0.58, 24.862], [1.788, 1.73, 24.435], [0.706, 10.347, 16.504], [0.226, 8.87, 19.017], [1.559, 8.435, 20.349], [7.035, 4.394, 23.337], [9.397, 1.002, 18.802], [0.038, 4.393, 23.336], [5.834, 3.063, 19.002], [7.146, 0.924, 20.975], [0.961, 2.937, 17.069], [9.592, 9.544, 17.589], [1.789, 5.508, 23.045], [0.123, 2.909, 18.958], [3.533, 8.271, 24.807], [8.786, 2.982, 22.853], [6.495, 2.93, 13.637], [0.449, 3.674, 14.219], [4.814, 2.27, 14.945], [2.422, 1.505, 15.125], [6.181, 4.232, 15.195], [8.282, 10.066, 15.955], [3.411, 2.655, 15.386], [7.97, 8.574, 18.377], [9.969, 7.769, 16.578], [0.935, 4.574, 15.813], [10.351, 1.149, 14.374], [2.57, 7.875, 18.5], [3.663, 10.376, 17.412], [1.617, 1.287, 19.125], [7.082, 0.983, 14.176], [1.112, 10.178, 14.408], [2.719, 9.321, 14.952], [6.997, 0.215, 15.498], [2.874, 4.028, 15.064], [3.654, 2.649, 16.972], [6.64, 1.24, 16.647], [6.874, 7.574, 17.997], [2.863, 6.568, 17.777], [10.135, 7.354, 15.125], [2.631, 5.151, 20.145], [1.678, 4.051, 19.691], [2.838, 8.411, 11.408], [8.467, 3.27, 14.532], [3.604, 4.652, 21.169]]}, "structure_after_r2SCAN": {"cell_angstrom": [10.5, 10.5, 30.0], "elements": "Si O O O O O O O O O Si Si O Si O O O O O Si O O Si Si Si O O Si O O O O O Si Si Si Si O O O Si O Si O O Si O Si O O O O O O O Si Si O O Si O Si Si O O Si O O O O O Si Hf Hf O Hf Hf O O O Hf O Hf O O O O O O O O O O O Hf Hf O O O O O O O O O O O Hf O O O Hf O Hf Hf O Hf O O Hf O Hf Hf O O Hf O O Hf O O Hf Hf O Hf O O O Hf O Hf O O Hf O O O O O P O O Ta O O O O O Ta O P O O O P P P P O O O O", "tags": "0100100000001111101000011001101000111101010101101010101100100110000111101112121222122222222111221122211212211212121112121222111221112121111212211111111111111111111111111111", "positions_angstrom": [[1.001, 0.464, 6.131], [0.81, 9.138, 9.898], [0.733, 9.462, 5.505], [10.414, 1.648, 5.79], [1.131, 9.933, 12.568], [9.079, 9.995, 8.469], [3.467, 5.588, 7.344], [7.79, 6.24, 5.143], [2.524, 7.428, 5.518], [0.857, 7.606, 7.456], [3.625, 1.691, 6.595], [9.263, 5.832, 5.726], [9.516, 2.301, 12.296], [4.144, 9.318, 11.329], [4.935, 2.637, 12.46], [7.154, 4.136, 12.292], [7.275, 6.639, 11.566], [1.061, 4.887, 7.693], [5.715, 9.652, 15.494], [0.24, 6.236, 8.086], [2.949, 3.075, 7.082], [9.174, 3.035, 7.823], [0.988, 7.881, 5.854], [7.876, 5.158, 11.296], [1.816, 3.73, 10.751], [4.939, 6.402, 5.195], [7.831, 2.153, 5.765], [9.728, 2.222, 10.702], [0.139, 6.33, 9.669], [4.55, 7.909, 7.275], [4.733, 1.727, 10.058], [6.599, 3.22, 7.823], [0.977, 0.293, 7.737], [2.572, 4.368, 7.956], [9.74, 2.496, 13.886], [0.084, 10.303, 9.023], [0.267, 6.026, 11.255], [7.456, 8.995, 10.314], [10.41, 6.859, 5.134], [5.405, 8.474, 11.901], [3.802, 6.824, 6.31], [8.253, 2.333, 10.02], [9.294, 2.764, 6.199], [7.792, 4.759, 9.691], [5.089, 1.95, 5.927], [6.466, 7.813, 10.858], [2.794, 4.107, 9.516], [7.906, 3.385, 8.8], [0.325, 3.333, 10.243], [3.947, 0.714, 7.828], [3.881, 0.247, 12.058], [9.305, 6.053, 7.35], [10.416, 0.874, 10.204], [6.349, 5.993, 7.305], [1.558, 5.09, 11.602], [4.009, 1.787, 11.513], [7.565, 9.588, 8.799], [6.233, 4.165, 5.368], [0.453, 7.477, 11.933], [6.339, 5.727, 5.698], [6.504, 0.295, 8.573], [4.956, 0.494, 9.038], [1.266, 8.774, 11.416], [2.498, 0.951, 5.683], [7.126, 8.416, 7.78], [6.422, 2.822, 6.236], [9.533, 4.225, 5.474], [9.434, 5.284, 11.75], [5.688, 7.154, 9.592], [2.529, 2.486, 11.5], [4.487, 9.641, 9.779], [5.906, 7.376, 8.01], [1.812, 0.966, 21.156], [8.933, 0.567, 20.856], [3.586, 1.613, 20.94], [8.546, 6.661, 24.504], [7.137, 4.462, 19.451], [1.542, 7.915, 22.92], [7.128, 6.746, 16.777], [1.546, -0.059, 23.114], [3.295, 9.327, 23.403], [5.045, 7.915, 22.922], [7.838, 5.117, 15.746], [-0.202, 5.511, 24.927], [3.295, 2.704, 24.874], [8.545, 5.189, 23.118], [-0.205, 7.951, 24.876], [5.044, 2.665, 22.918], [6.791, 2.703, 24.874], [6.794, 7.954, 24.879], [3.296, 0.264, 24.928], [10.399, 8.554, 14.405], [3.392, 5.391, 18.982], [6.747, 6.414, 19.226], [3.295, 4.076, 23.403], [-0.205, 9.326, 23.406], [-0.148, 9.669, 21.326], [0.738, 6.26, 15.021], [-0.204, 2.703, 24.872], [6.794, 0.264, 24.933], [1.546, 2.666, 22.918], [5.488, 8.221, 17.958], [-0.151, 1.934, 21.004], [3.296, 5.514, 24.93], [7.16, 4.144, 17.447], [8.544, 7.916, 22.922], [5.047, -0.06, 23.114], [2.036, 0.924, 17.339], [1.625, 6.168, 20.603], [5.044, 5.19, 23.115], [3.681, 6.733, 16.738], [6.795, 9.326, 23.408], [1.56, 5.608, 17.422], [1.547, 6.661, 24.502], [5.487, 2.116, 20.917], [9.61, 4.68, 16.538], [5.683, 2.881, 16.95], [8.544, -0.061, 23.119], [8.984, 3.914, 19.503], [5.046, 1.411, 24.502], [6.602, 3.822, 21.268], [8.545, 1.412, 24.503], [5.045, 6.661, 24.504], [6.794, 5.514, 24.928], [2.627, 9.563, 21.056], [4.159, 8.814, 16.448], [8.808, 6.575, 14.622], [-0.204, 0.264, 24.928], [1.546, 1.413, 24.501], [0.609, 10.272, 16.548], [0.139, 8.761, 19.024], [1.355, 8.206, 20.416], [6.794, 4.077, 23.403], [9.216, 0.816, 18.874], [-0.204, 4.077, 23.402], [5.684, 2.91, 19.03], [6.93, 0.766, 21.007], [0.836, 2.807, 17.161], [9.497, 9.452, 17.62], [1.548, 5.191, 23.111], [-0.082, 2.682, 19.018], [3.291, 7.954, 24.873], [8.544, 2.665, 22.919], [6.447, 2.885, 13.653], [0.39, 3.571, 14.301], [4.717, 2.232, 14.995], [2.331, 1.416, 15.169], [6.122, 4.164, 15.21], [8.181, 9.975, 15.977], [3.31, 2.561, 15.455], [7.891, 8.496, 18.471], [9.884, 7.678, 16.624], [0.821, 4.451, 15.916], [10.26, 1.047, 14.393], [2.483, 7.704, 18.654], [3.562, 10.241, 17.55], [1.436, 1.096, 19.184], [6.97, 0.894, 14.2], [1.046, 10.089, 14.462], [2.644, 9.244, 15.065], [6.902, 0.146, 15.532], [2.776, 3.947, 15.203], [3.555, 2.503, 17.04], [6.594, 1.205, 16.668], [6.806, 7.485, 18.092], [2.755, 6.418, 17.896], [10.064, 7.253, 15.177], [2.426, 4.925, 20.211], [1.459, 3.847, 19.744], [2.837, 8.392, 11.394], [8.402, 3.174, 14.546], [3.378, 4.396, 21.242]]}, "run_times": ["melt and quench of 2 cells with the learned potential PET-MAD, 64 runs (172 atoms): 2,113 to 5,304 s each on 4 vCPUs (AMD EPYC, Intel Xeon).", "r²SCAN relaxation, 128 runs (172 atoms): 117 to 1,075 s each on 16 vCPUs (AMD EPYC, Intel Xeon).", "HSE06 single point, 4 runs (172 atoms): 440 to 732 s each on 16 vCPUs (AMD EPYC, Intel Xeon)."]}